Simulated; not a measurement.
{"formula": "HoAu", "space_group": "Pm-3m", "property": "orbital make-up of the electronic states", "method": {"name": "r²SCAN, with Löwdin's projections of the states", "program": "our DFT code", "known_error": "In our tests on 61 crystals, our DFT code and VASP agreed within 0.05 eV on a centre and 1 point on a share nine times in ten, but another choice of orbitals often changes a share by 10 to 60% of itself, and typically moves a centre by 0.1 eV, or by 0.3 for an early metal's d and 0.7 for a metal's p."}, "notes": ["Our DFT code projects the states on free atoms' orbitals, made orthogonal by Löwdin's method, and our own script averages over energy, so counts and shares are approximate.", "A shell's centre is the mean energy of the middle 80% of its filled states, over all its element's atoms, and its marks are the means around their 10% and 90% points. Its count includes its share of the bonds, so a formally empty shell has one too.", "Energies are from the Fermi level, and states are counted down to −12 eV, or −17 for Ho 5d. A shell may have gaps between its marks, so its centre is a mean and needn't be a level. Weight in a distant band can pull a mark far out, and the centre too.", "Densities of states are of both spins, and are converged to about 5%, except beside narrow peaks and in dips. Those at the Fermi level are averaged over about 0.1 eV, so beside a steep edge they take in its tail.", "The rest of the states lies in shells that aren't named, such as most elements' outer s, or in no orbital, as between the atoms. Most metals' empty p shells aren't projected on, so their neighbours' counts and shares take in part of that weight.", "The d shell of Ho is wide enough to take in part of the neighbours' states, so its weight in the filled states and at the Fermi level can be too high.", "These states are calculated without spin–orbit coupling, which would split Au 5d.", "The remaining notes are on the crystal's structure and ground state.", "A real form can lie above another if it is made at high pressure or temperature. DFT can also misrank two forms, as r²SCAN puts rutile above anatase, and hcp Co above bcc.", "Ho is calculated as trivalent, with its 4f electrons held in the core, so their moment and levels are left out. Its PAW file is pslibrary's, regenerated with an added f projector that was set by agreement with VASP.", "The ground state's values with spin–orbit coupling are our DFT code's without it, plus the changes that VASP finds in r²SCAN, since our DFT code can't add it with our PAW files that hold 4f electrons in the core."], "structure": {"cell": {"a": 3.553}, "sites": [["Ho", "1a", 0, 0, 0], ["Au", "1b", 0.5, 0.5, 0.5]], "relaxed_in": "r²SCAN", "starting_structure": "a measured one from the Crystallography Open Database"}, "values": {"filled_shells": {"Ho 5d": {"electrons_per_atom": 2.2, "centre_eV": -2.8, "lower_mark_eV": -5.8, "upper_mark_eV": -0.4}, "Au 5d": {"electrons_per_atom": 9.6, "centre_eV": -5.15, "lower_mark_eV": -5.8, "upper_mark_eV": -4.2}}, "states_at_the_fermi_level_per_eV_per_atom": 0.46, "mean_states_per_eV_per_atom_in_ranges_from_the_fermi_level": {"−1.5 to 0 eV": 0.53, "−0.3 to 0 eV": 0.47, "0 to 0.3 eV": 0.49, "0 to 1.5 eV": 0.74}, "shares_at_the_fermi_level_percent": {"Ho 5d": 62, "Au 5d": 8, "the rest": 30}, "states_at_the_fermi_level_per_eV_per_atom_of_its_element": {"Ho 5d": 0.57, "Au 5d": 0.073}}, "ground_state": {"method": "r²SCAN", "program": "our DFT code", "energy_above_hull_meV_per_atom": 36, "magnetic_order_without_4f_moments": "none"}, "notes_on_the_results": {"notes": ["Within 1.5 eV of the Fermi level the density of states, per eV and atom and averaged over about 0.1 eV, is highest (1.67) at +0.90 eV. It stays above half of that from +0.58 to +1.08 eV. Within 1.5 eV of the Fermi level it is lowest (0.20) at +1.25 eV.", "The remaining notes are on the crystal's structure and ground state.", "The crystal lies 36 meV per atom above another structure of this formula, one from the Materials Project in space group Cmcm."]}, "run_times": {"this_property": ["Our DFT code, r²SCAN single point with density of states (2 atoms, 10×10×10 k-mesh, 19×19×19 k-mesh for the density of states): 5 s on 4 vCPUs (AMD EPYC)."]}}